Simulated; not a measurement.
{"formula": "Ba2Pt4Ge3As", "space_group": "P-4m2", "property": "optical response and colour of a metal", "method": {"name": "r²SCAN", "program": "dft", "known_error": "In our tests on 21 metals, its reflectance near 633 nm missed the measured one by 4 percentage points in the median, but by 19 to 28 in copper, TiN and AuAl₂, and in an earlier test by 38 in VN."}, "notes": ["The spectrum is that of independent particles, without local fields or spin–orbit coupling. The free electrons' damping isn't calculated, but taken as 0.1 eV. The transitions between bands are smeared by 0.1 eV, and their lifetimes, which would smooth peaks and dips, are left out.", "A reflectance is a flat surface's at normal incidence, and the colour is that of its mirror reflection in daylight. They and ε are means over polarisations. The film is free-standing and has that mean ε, and the sunlight is AM1.5G. The sphere is far smaller than the wavelength, and a value for a range is a mean over photon energy.", "The lowest plasmon is taken as the first energy at which ε₁ rises through zero with an ε₂ under 2, or under 5 if that zero is sharp. The strongest peak of energy loss can lie far higher. Over 8 eV ε₁ often grazes zero, so the plasmon can be many eV wide, and another zero could have counted. Its energy hasn't been tested against measurement."], "values": {"unscreened_plasma_energy_of_free_electrons_eV": 4.19, "least_unscreened_plasma_energy_over_polarisations_eV": 2.0, "polarisation_of_plasmon_and_onset": "across c", "lowest_plasmon_eV": 12.66, "interband_onset_eV": null, "reflectance_percent": {"450 nm": 39, "550 nm": 56, "633 nm": 59, "650 nm": 60}, "permittivity_at_633_nm": {"ε1": -6.7, "ε2": 15}, "interband_ε2": {"0.5 eV": 65, "0.75 eV": 32, "1 eV": 27, "1.25 eV": 27, "1.5 eV": 22, "2 eV": 14, "3 eV": 6.9, "5 eV": 7.8}, "plasmonic_quality_−ε1/ε2_at_633_nm": 0.44, "colour_CIELAB": {"L*": 79, "a*": -1, "b*": 16, "C*": 16}, "sunlight_absorbed_by_an_opaque_piece_percent": 41, "daylight_through_a_10_nm_film_percent": 36, "width_of_hyperbolic_range_eV": 0.0, "absorption_of_a_small_sphere_in_water_um2_per_um3": {"400 to 700 nm": 26, "700 to 1350 nm": 5.6}, "mean_interband_ε2_from_800_to_2500_nm": 31}, "structure": {"cell": {"a": 4.566, "c": 10.072}, "sites": [["Ba", "2g", 0, 0.5, 0.2559], ["Pt", "1a", 0, 0, 0], ["Pt", "1b", 0.5, 0.5, 0], ["Pt", "2g", 0, 0.5, 0.6165], ["Ge", "1c", 0.5, 0.5, 0.5], ["Ge", "2g", 0, 0.5, 0.8823], ["As", "1d", 0, 0, 0.5]], "relaxed_in": "r²SCAN", "starting_structure": "a calculated one from the Alexandria database"}, "ground_state": {"method": "r²SCAN", "program": "dft", "energy_above_hull_meV_per_atom": 50, "magnetic_order": "none"}, "notes_on_the_results": {"notes": ["The free electrons' plasma energy is 4.19 eV (4.9 across c and 2.0 along c). The plasmon is given for light polarised across c, where the crystal conducts best. That polarisation's ε₁ first rises through zero at 2.89 eV, but with an ε₂ of 7.7 that is too damped to count as a plasmon. The lowest zero that is sharp, or has little loss, is the plasmon at 12.66 eV.", "Up to 8 eV, the mean ε₂ of the transitions between bands has a local peak of 8.6 at 5.8 eV. For light polarised across c, the ε₂ of the transitions between bands is already over 1 at 0.3 eV, the lowest energy that is looked at, so no onset is given. A clear window, in which it stays under 1 just above the plasmon, is looked for only where the plasmon lies under 5 eV.", "At 633 nm, depending on the polarisation, it reflects 57% across c and 64% along c, a contrast of 6 points by the unrounded values.", "Between 0.5 and 5 eV, a small sphere of it in water absorbs with its most prominent peak at 2.69 eV, where its cross-section for each volume is 36 μm² per μm³ and ε is −1.1 + 5.7i. The sphere's plasmon needs ε₁ near −3.5 and a small ε₂.", "From 0.3 eV, the lowest energy that is looked at, to 1.36 eV, ε₁ is negative for one polarisation and positive for another, and that is the widest of several such stretches. But to count as hyperbolic it has to be larger in size than ε₂ in both, and no such range is 0.05 eV wide. Within that stretch it comes nearest at 0.80 eV, where ε is −36 + 36i across c and 17 + 31i along c."]}, "run_times": {"this_property": ["r²SCAN single point with independent-particle optics (10 atoms, 294 k-points, 147-point k-mesh for the optics, 168 bands, k·p interpolation between the k-points): 1.9 min on 4 vCPUs (AMD EPYC)."]}}